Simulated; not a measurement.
{"formula": "GaS", "space_group": "P6_3/mmc", "property": "point defect", "of": {"defect": "As on S's site"}, "method": {"name": "r²SCAN+rVV10 supercell at one k-point, searched from several starting structures in PBEsol, corrected for its size, and set against HSE06's band edges", "program": "VASP 6.6.1, with our DFT code for the band edges and the permittivity, and pydefect 0.10.1 for the correction", "known_error": "Twenty-four acceptors' levels were 0.26 eV from measured ones on average, and mostly too deep; formation energies were 0.5 eV off for Schottky and Frenkel pairs, nearly all in halides, and a like calculation of neutral oxygen vacancies was 0.8 eV off."}, "notes": ["Charges from +1 to −1 were calculated, in a supercell of 56 atoms whose images lie 9.5 Å apart. There, at one mean-value k-point, away from Γ, VASP relaxed eight defect structures with PBEsol, and then, with r²SCAN+rVV10, the best at each charge that the defect held. A relaxation stops, often at its first step in the second functional, once it is predicted to gain under 4 meV more in the first or 8 meV in the second, and that gain is counted. One that runs out of steps may have up to 50 meV left. The size correction (after Kumagai and Oba) uses a static permittivity of 5.3 to 9.4 by axis.", "Only the nearest neighbours are listed, so longer bonds may be left out.", "The remaining notes are on the crystal's structure and ground state.", "The gap in r²SCAN+rVV10 is typically 20 to 30% too narrow, by our tests."], "caution": "Some of these results are doubtful; see the notes after them.", "values": {"host_band_gap_eV": 2.33, "stable_charges": [0, -1], "transition_levels": [{"charges": "0/-1", "above_valence_band_eV": 0.55, "below_conduction_band_eV": 1.78}], "formation_energy_with_fermi_level_at_valence_band_top_eV": {"0": 1.43, "-1": 1.98}, "formation_energy_with_fermi_level_in_mid_gap_eV": 0.81, "growth_for_these_energies": {"favours_the_defect": "most", "chemical_potentials_from_elements_at_0_K_eV": {"As": -0.31, "S": -0.98}, "in_equilibrium_with": ["solid GaAs from the Materials Project"]}, "unpaired_electrons": {"0": 1, "-1": 0}, "capture_of_a_carrier": {"charge_before": 0, "captures": "electron", "zero_phonon_line_eV": 1.78, "relaxation_energy_eV": 0.34, "mean_phonon_energy_meV": 23, "huang_rhys_factor": 14.9, "classical_barrier_to_nonradiative_capture_eV": 1.53, "emission_peak_if_radiative_eV": 1.44, "emission_width_at_300_K_eV": 0.32}}, "structure": {"cell": {"a": 3.579, "c": 15.566}, "sites": [["Ga", "4f", "1/3", "2/3", 0.1717], ["S", "4f", "1/3", "2/3", 0.6029]], "relaxed_in": "r²SCAN+rVV10", "starting_structure": "a measured one from the Crystallography Open Database"}, "ground_state": {"method": "r²SCAN+rVV10", "program": "our DFT code", "energy_above_hull_meV_per_atom": 0, "magnetic_order": "none"}, "notes_on_the_results": {"notes": ["Aligned by the mean electrostatic potential, HSE06's valence-band top lies 0.29 eV below r²SCAN+rVV10's, and its conduction-band bottom 0.17 eV above r²SCAN+rVV10's, whose gap is 1.87 eV with the supercell's settings. Unless it is said below, a deep level stays put while those edges move, so its depth changes by that edge's shift.", "At a charge of −1, it has 3 Ga at 2.39 Å, where S had 3 Ga at 2.33 Å, and lies 0.3 Å off the site. At a charge of 0, with one unpaired electron and 42% of the atoms' spin on one As, it has 3 Ga at 2.38 Å, where S had 3 Ga at 2.33 Å.", "At a charge of 0 the defect can capture an electron from the conduction-band bottom, which frees 1.78 eV. The atoms then move, by 3.5 amu^½ Å in mass-weighted distance, and give 0.34 eV to phonons, so the emission peaks at 1.44 eV. Of that relaxation, 0.09 eV is the correction for the cell's size, mostly for the ions' polarisation beyond it. The motion and its forces are only those within the cell. By the forces that set off that motion, the phonons' mean energy is 23 meV, and so the Huang–Rhys factor is 15. That makes the band 0.21 eV wide at half its height in the cold, and 0.32 eV at 300 K. The two states' parabolas cross 1.5 eV up, which is the classical barrier to capture without light. Any error in HSE06's gap passes into these energies. Stiff modes rule the phonons' mean energy, so the Huang–Rhys factor is a lower bound. In our tests in GaN, this method's emission peaks were 0.15 to 0.9 eV too low.", "These numbers aren't settled, and are only for information. With the Fermi level at the valence-band top, the formation energy came out at 2.05 eV at a charge of +1.", "With the Fermi level less than 0.35 eV below the conduction-band bottom its energy is below zero, so it would form until it had pushed the Fermi level back."]}, "run_times": {"this_property": ["Our DFT code, r²SCAN single point, 2 runs (8 atoms): 5 s (98 k-points) and 7 s (363 k-points) on 4 vCPUs (AMD EPYC).", "Our DFT code, r²SCAN single point with band energies, 3 runs (8 atoms): from 6 s (98 k-points, bands at 8 k-points) to 8 s (98 k-points, bands at 53 k-points) on 4 vCPUs (AMD EPYC), summing to 21 s.", "Our DFT code, HSE06 single point with band energies (8 atoms, 98 k-points, bands at 2 k-points): 27 s on 16 vCPUs (AMD EPYC).", "Our DFT code, r²SCAN DFPT Γ-point phonons, permittivity and Born charges with their ground state (8 atoms, 128 k-points, further k-points of its own for the field's response): 23 s on 16 vCPUs (AMD EPYC).", "pydefect, finite-size charge corrections, 9 runs: 2 s each on 4 vCPUs (AMD EPYC), summing to 18 s.", "Its runs, timed or not, include those on the perfect crystal, and any on an element, but not those behind its hull of competing phases."]}}